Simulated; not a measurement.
{"formula": "TlIn2GaF6", "space_group": "R-3", "property": "orbital make-up of the electronic states", "method": {"name": "r²SCAN, with Löwdin's projections of the states", "program": "our DFT code", "known_error": "In our tests on 61 crystals, our DFT code and VASP agreed within 0.05 eV on a centre and 1 point on a share nine times in ten, but another choice of orbitals often changes a share by 10 to 60% of itself, and typically moves a centre by 0.1 eV, or by 0.3 for an early metal's d and 0.7 for a metal's p."}, "notes": ["Our DFT code projects the states on free atoms' orbitals, made orthogonal by Löwdin's method, and our own script averages over energy, so counts and shares are approximate.", "A shell's centre is the mean energy of the middle 80% of its filled states, over all its element's atoms, and its marks are the means around their 10% and 90% points. Its count includes its share of the bonds, so a formally empty shell has one too.", "What a shell has below the lowest energy that is counted, as in the 2s bands of N, O and F, is left out, so its count can be short.", "Energies are from the valence-band top, and states are counted down to −12 eV, or −17 for Tl 6s, In 5s and Ga 4s. A shell may have gaps between its marks, so its centre is a mean and needn't be a level. Weight in a distant band can pull a mark far out, and the centre too.", "The shares of the highest filled and the lowest empty state are means over any states that are degenerate with them. Those within 0.3 eV can differ, since a flatter band nearby can outweigh that state.", "The rest of the states lies in shells that aren't named, such as most elements' outer s, or in no orbital, as between the atoms.", "These states are calculated without spin–orbit coupling, which would split In 5p and Tl 6p.", "The remaining notes are on the crystal's structure and ground state.", "Without spin–orbit coupling, the gap in r²SCAN of a halide of Tl or Pb is typically about 10% too narrow.", "With spin–orbit coupling a gap in r²SCAN is usually too narrow, so it needn't be nearer the real one than the gap without."], "values": {"filled_shells": {"Tl 6s": {"electrons_per_atom": 1.8, "centre_eV": -3.54, "lower_mark_eV": -6.0, "upper_mark_eV": -0.9}, "Tl 6p": {"electrons_per_atom": 0.6, "centre_eV": -2.81, "lower_mark_eV": -5.7, "upper_mark_eV": -0.6}, "In 5s": {"electrons_per_atom": 1.6, "centre_eV": -1.6, "lower_mark_eV": -5.7, "upper_mark_eV": -0.1}, "In 5p": {"electrons_per_atom": 0.6, "centre_eV": -3.84, "lower_mark_eV": -5.8, "upper_mark_eV": -0.6}, "Ga 4s": {"electrons_per_atom": 0.4, "centre_eV": -7.58, "lower_mark_eV": -7.7, "upper_mark_eV": -6.6}, "Ga 4p": {"electrons_per_atom": 0.6, "centre_eV": -5.64, "lower_mark_eV": -6.2, "upper_mark_eV": -3.6}, "F 2p": {"electrons_per_atom": 5.6, "centre_eV": -4.39, "lower_mark_eV": -6.2, "upper_mark_eV": -3.3}}, "shares_within_0.3_eV_of_the_valence_band_top_percent": {"In 5s": 64, "F 2p": 19, "Tl 6s": 8, "In 5p": 4, "Tl 6p": 2, "Ga 4p": 1, "the rest": 1}, "shares_within_0.3_eV_of_the_conduction_band_bottom_percent": {"In 5p": 48, "Tl 6p": 30, "F 2p": 7, "In 5s": 2, "Ga 4s": 2, "Ga 4p": 1, "the rest": 10}, "shares_of_the_highest_filled_state_percent": {"In 5s": 68, "F 2p": 18, "Tl 6s": 8, "In 5p": 6, "the rest": 1}, "shares_of_the_lowest_empty_state_percent": {"In 5p": 49, "Tl 6p": 31, "F 2p": 6, "Ga 4s": 2, "In 5s": 1, "the rest": 11}}, "structure": {"cell": {"a": 6.823, "c": 13.259}, "sites": [["Tl", "3a", 0, 0, 0], ["In", "6c", 0, 0, 0.2617], ["Ga", "3b", 0, 0, 0.5], ["F", "18f", 0.0248, 0.2304, 0.5891]], "relaxed_in": "r²SCAN", "starting_structure": "a calculated one from the Alexandria database"}, "ground_state": {"method": "r²SCAN", "program": "our DFT code", "energy_above_hull_meV_per_atom": 42, "magnetic_order": "none"}, "notes_on_the_results": {"notes": ["The remaining notes are on the crystal's structure and ground state.", "The crystal's relaxation began in space group P-1 with 10 atoms in the primitive cell, and ended within 0.03 Å of the higher symmetry of space group R-3."]}, "run_times": {"this_property": ["Our DFT code, r²SCAN single point with density of states (10 atoms, 5×5×5 k-mesh, 1,210-point k-mesh for the density of states): 26 s on 16 vCPUs (Intel Xeon)."]}}